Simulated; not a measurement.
{"formula": "KLa5C2Cl10", "space_group": "P2_1/c", "property": "refractive index and optical absorption", "method": {"name": "r²SCAN+rVV10 by independent particles, moved to HSE06's gap, without excitons, local fields, phonons or spin–orbit coupling", "program": "dft", "known_error": "In our tests on 54 crystals with direct gaps over 1.2 eV, it missed the refractive index measured below the gap by 3% on average, while Abbe numbers were about a quarter too high, and absorption near the edge was often only half the measured."}, "notes": ["Local fields, which are strong in a molecule or a molecular ion, would lower the index most along its bonds, and can halve the birefringence. r²SCAN+rVV10 misplaces the f levels of La, so the transitions from or to them are unreliable.", "The onsets share the error of HSE06's gap. In our tests on 150 semiconductors to which it gave 1 to 4 eV, HSE06 missed the measured gap by 0.3 eV on average, and was up to about 1 eV too narrow in ionic ones.", "The remaining notes are on the crystal's structure and ground state.", "The gap of a halide in r²SCAN+rVV10 is typically 25 to 35% too narrow, by our tests."], "structure": {"cell": {"a": 8.531, "b": 15.013, "c": 17.041, "beta": 119.6}, "sites": [["K", "4e", 0.016, 0.0511, 0.2638], ["La", "4e", 0.0351, 0.2329, 0.9579], ["La", "4e", 0.3247, 0.0577, 0.5769], ["La", "4e", 0.3357, 0.0316, 0.0846], ["La", "4e", 0.3816, 0.2432, 0.2314], ["La", "4e", 0.4138, 0.7399, 0.4409], ["C", "4e", 0.3357, 0.1887, 0.0816], ["C", "4e", 0.3318, 0.2132, 0.5819], ["Cl", "4e", 0.0097, 0.547, 0.5902], ["Cl", "4e", 0.0115, 0.7251, 0.3766], ["Cl", "4e", 0.0435, 0.5818, 0.0685], ["Cl", "4e", 0.238, 0.738, 0.2434], ["Cl", "4e", 0.259, 0.2218, 0.3724], ["Cl", "4e", 0.2929, 0.0726, 0.737], ["Cl", "4e", 0.3355, 0.5521, 0.4174], ["Cl", "4e", 0.3309, 0.5696, 0.9325], ["Cl", "4e", 0.3441, 0.6827, 0.5891], ["Cl", "4e", 0.3914, 0.0537, 0.2682]], "relaxed_in": "r²SCAN+rVV10", "starting_structure": "a measured one from the Crystallography Open Database"}, "values": {"refractive_index_at_long_wavelengths": 2.09, "electronic_permittivity": 4.37, "refractive_index_at_589_nm": 2.26, "refractive_index_at_589_nm_by_polarisation": {"at 56° from c": 2.13, "at 27° from a": 2.14, "along b": 2.49}, "birefringence_at_long_wavelengths": 0.209, "birefringence_at_589_nm": 0.359, "abbe_number": 5.3, "onset_of_direct_absorption_at_1_per_μm_eV": 2.85, "onset_above_band_gap_eV": 0.0, "onset_of_direct_absorption_at_10_per_μm_eV": 2.89, "direct_absorption_at_589_nm_per_μm": 0, "efficiency_of_an_ideal_solar_cell_0.5_μm_thick_by_direct_absorption_percent": 6.4}, "ground_state": {"method": "r²SCAN+rVV10", "program": "dft", "energy_above_hull_meV_per_atom": 0, "magnetic_order": "none"}, "notes_on_the_results": {"notes": ["Every transition is moved up by 0.63 eV, which makes the least direct gap 2.85 eV, as in HSE06. That is also its band gap.", "The transition across r²SCAN+rVV10's least direct gap, at Γ, is weak: its Kane energy 2|p|²/m is 0.23 eV, as a mean over polarisations. That is summed over the 3 transitions within about 0.03 eV of the lowest. The first transition at that point whose mean Kane energy is 1 eV or more lies 0.13 eV higher. But absorption is strong just above that gap, so the transition across the least direct gap doesn't describe the edge.", "The polarisations' onsets lie close together: their spread, from where one reaches 1 per μm to where all do, is 0.02 eV.", "Up to 10 eV, the mean ε₂, smoothed by 0.1 eV, has peaks of 5.4 at 3.1 eV, 1.8 at 4.3 eV and 4.9 at 8.9 eV.", "Sunlight (AM1.5G) offers 2.7 mA/cm² above the band gap of 2.85 eV, of which a film 500 nm thick on a mirror, with no reflection at its front, absorbs 2.7. With only the radiative loss of a perfect absorber with that gap, a film's efficiency would be 6.4%."]}, "run_times": {"this_property": ["HSE06 single point with band energies (72 atoms, 2 k-points, bands at 6 k-points): 2.0 min on 32 vCPUs (Intel Xeon).", "r²SCAN+rVV10 single point with independent-particle optics (72 atoms, 8 k-points, 862 bands, k·p interpolation between the k-points): 5.0 min on 16 vCPUs (Intel Xeon).", "r²SCAN+rVV10 single point with independent-particle optics (72 atoms, 8 k-points, 1 k-point for the optics, 366 empty bands): 4.0 min on 16 vCPUs (Intel Xeon).", "Together these used 3.5 vCPU-hours."]}}